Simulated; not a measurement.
{"formula": "YSc2Ni", "space_group": "Pnma", "property": "electric field gradients and quadrupole couplings", "method": {"name": "r²SCAN", "program": "our DFT code", "known_error": "In our tests on 74 crystals, none a known magnet or with a U, 83 quadrupole couplings lay typically 10% from the measured ones, but small ones can be far off, and in four salts with nearly degenerate d orbitals Fe's Mössbauer splittings were mostly 1.6 to 3 times too large."}, "notes": ["The gradients are for atoms at rest. Vzz is the tensor's principal value of largest size. A coupling is the size of eQVzz/h, for the isotope's tabulated quadrupole moment Q (Stone, IAEA, INDC(NDS)-0833, 2021).", "The gradient at Ni is less sure than the known error says. In our repeats of gradients over 0.3 × 10²¹ V/m² that passed our other checks, our DFT code's and VASP's sizes differed by over a quarter at 17 of 48 sites of Ni and 12 of 44 of Ir, against 4% of all others.", "The gradients are those of the magnetic state, whose order, uneven filling of the orbitals or slight distortion can give a site a gradient or an asymmetry that the structure's symmetry forbids. Where it makes a site's atoms differ, the largest is given. An NQR line leaves out the hyperfine field of that order, which would split it."], "caution": "Some of these results are doubtful; see the notes after them.", "values": {"sites": {"Y": {"Vzz_1e21_V_per_m2": -4.19, "asymmetry": 0.88}, "Sc": {"Vzz_1e21_V_per_m2": 2.13, "asymmetry": 0.45, "Vzz_axis": "at 86° to its shortest bond (to Ni)", "isotope": "45Sc", "quadrupole_coupling_size_MHz": 11.3, "highest_NQR_line_MHz": 2.37}, "Ni": {"Vzz_1e21_V_per_m2": 8.22, "asymmetry": 0.3, "isotope": "61Ni", "quadrupole_coupling_size_MHz": 32.2, "highest_NQR_line_MHz": 16.3}}}, "structure": {"cell": {"a": 6.498, "b": 9.365, "c": 5.927}, "sites": [["Y", "4c", 0.0291, 0.25, 0.13], ["Sc", "8d", 0.1705, 0.0638, 0.6779], ["Ni", "4c", 0.3925, 0.25, 0.9175]], "relaxed_in": "r²SCAN", "starting_structure": "a calculated one from the Alexandria database"}, "ground_state": {"method": "r²SCAN", "program": "our DFT code", "energy_above_hull_meV_per_atom": 23, "magnetic_order": "ferromagnetic", "kind_of_order_is_decided_in_this_method": false}, "notes_on_the_results": {"notes": ["At Y and Ni, a coarser mesh of k-points may change the gradient by up to a quarter, or by 0.04 × 10²¹ V/m² where it is small.", "Where the asymmetry is near 1, Vzz's sign and axis say little.", "The remaining notes are on the crystal's structure and ground state.", "The magnetic order is undecided, since a rougher run with opposed spins, which are slight within the atomic spheres, ended near or below parallel spins and wasn't followed up. DFT often gives a metal weak moments that the real one lacks, so this one's may not be real."]}, "run_times": {"this_property": ["Our DFT code, r²SCAN single point with electric field gradients, 2 runs (16 atoms, spin-polarised): 58 s (240 k-points) and 1.7 min (540 k-points) on 16 vCPUs (AMD EPYC)."]}}